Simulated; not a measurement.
{"formula": "MgFeO3", "space_group": "Pnma", "property": "relaxed structure and formation energy", "method": {"name": "r²SCAN+U (U = 2.5 eV on Fe)", "program": "dft", "known_error": "On oxides and halides with a U in our tests, it missed measured formation enthalpies by 0.03 eV per atom and volumes by 1% on average. Its competing phases and elements may have used any of our builds. Put on one zero, their energies agreed within 0.13 meV per atom in nine of ten, but about one magnetic run in fifty ended in another state."}, "notes": ["A learned potential took the relaxation's first steps, and DFT finished it. No distortion of lower symmetry was looked for, except any that an order of spins or orbitals brings, so the crystal may be unstable against one.", "The hull is built from a list of measured and predicted phases of these elements, in the same method. Most of those were relaxed by a learned potential and then loosely by DFT, which in a few left the potential's cell as it was.", "The energies of the metals with a U, and of O₂, F₂ and Cl₂, each have a shift that is fitted to measured formation enthalpies.", "The states at the Fermi level are averaged over about 0.1 eV.", "A label such as O1 counts that element's sites, in the structure's order.", "The formation energy is relative to hcp Mg, Fe's fitted energy and O₂'s fitted energy.", "r²SCAN+U can choose the wrong magnetic order, or give one to a crystal that really has none."], "caution": "Some of these results are doubtful; see the notes after them.", "values": {"formation_energy_eV_per_atom": -1.958, "energy_above_hull_meV_per_atom": 129, "band_gap_eV": 0.0, "states_at_fermi_level_per_eV_per_atom": 0.13, "unenhanced_sommerfeld_coefficient_mJ_per_K2_per_mol_of_atoms": 0.3, "density_g_per_cm3": 4.49, "volume_Å3_per_atom": 9.48, "magnetic_order": "ferromagnetic", "kind_of_order_is_decided_in_this_method": true, "net_moment_μB_per_formula_unit": 4.0, "dimensions_of_bonding": 3, "is_polar": false, "nearest_neighbours_Å": {"Fe–O": 1.91, "Mg–O": 2.05}, "neighbours": {"Mg": "8 O at 2.05 to 2.62 Å [1 more O at 3.09 Å]", "Fe": "6 O (2 at 1.91, 2 at 1.92 and 2 at 1.95 Å) [FeO₆ octahedron]", "O1": "2 Fe at 1.95 Å and 2 Mg at 2.05 and 2.11 Å", "O2": "2 Fe at 1.91 and 1.92 Å and 3 Mg (1 at 2.09, 1 at 2.34 and 1 at 2.62 Å)"}, "shortest_distances_of_other_pairs_Å": {"Mg–Fe": 2.91, "Mg–Mg": 3.48, "Fe–Fe": 3.6}, "lowest_mixture_of_other_formulas": [{"formula": "MgFe2O4", "space_group": "P4_122", "share_of_atoms": 0.7, "formation_energy_eV_per_atom": -2.111, "structure_is_from": "the Materials Project"}, {"formula": "MgO", "space_group": "Fm-3m", "share_of_atoms": 0.2, "formation_energy_eV_per_atom": -3.047, "structure_is_from": "the Materials Project"}, {"formula": "O2", "share_of_atoms": 0.1}], "energy_above_that_mixture_meV_per_atom": 129}, "structure": {"cell": {"a": 5.208, "b": 7.312, "c": 4.979}, "sites": [["Mg", "4c", 0.0653, 0.25, 0.4817], ["Fe", "4a", 0, 0, 0], ["O", "4c", 0.4463, 0.25, 0.6266], ["O", "8d", 0.1938, 0.5661, 0.6901]], "relaxed_in": "r²SCAN+U (U = 2.5 eV on Fe)", "before_relaxation": {"source": "a calculated one from the Open Quantum Materials Database", "space_group": "Pnma", "cell": {"a": 5.215, "b": 7.262, "c": 4.977}, "sites": [["Mg", "4c", 0.0676, 0.25, 0.4842], ["Fe", "4a", 0, 0, 0], ["O", "4c", 0.4442, 0.25, 0.6275], ["O", "8d", 0.1899, 0.5656, 0.6868]]}}, "notes_on_the_results": {"notes": ["Through its 8 O, Mg shares faces with 2 Fe, edges with 4 Mg and 4 Fe, and corners with 6 Mg and 2 Fe. Through its 6 O, Fe shares faces with 2 Mg, edges with 4 Mg, and corners with 2 Mg and 6 Fe (Fe–O–Fe 139 to 141°).", "Another structure of this formula, one from the Materials Project in space group P-1, lies 34 meV per atom below the crystal. That structure has a formation energy of −1.992 eV per atom and 10.0 Å³ per atom, and is listed with 10 atoms in its primitive cell. On its own mesh of k-points, that structure's gap is 1.1 eV in r²SCAN+U (a full calculation may find another magnetic order, and a gap that differs by about 1 eV).", "Occupations of the d shells' natural orbitals, out of 1 for each spin, with U = 2.5 eV on Fe: Fe, majority 1.00 × 2, 0.99, 0.88, 0.86 and minority 0.32, 0.31, 0.16, 0.14, 0.12.", "The electrons with a U may settle in several states, and this is the lowest that a search found in this cell.", "It has no gap, as the valence and conduction bands overlap, by at least 0.39 eV.", "The crystal comes out as a metal with its U, which suits insulators: a U favours moments, and an order of charges or orbitals that would open a gap can be missed."]}, "run_times": {"relaxation_and_ground_state": ["The learned potential PET-OMat, first guess at the structure, which DFT may not use (20 atoms): 16 s on 4 vCPUs (AMD EPYC).", "r²SCAN+U single point, 22 runs (20 atoms): from 9 s (36 k-points, spin-polarised, light settings) to 45 s (96 k-points, spin-polarised, light settings) on 4 vCPUs (Intel Xeon), summing to 10 min.", "r²SCAN+U single point, 23 runs (spin-polarised): from 8 s (20 atoms, 96 k-points, light settings) to 1.8 min (80 atoms, 128 k-points) on 16 vCPUs, summing to 11 min.", "r²SCAN+U search for the lowest filling of the orbitals, 3 runs (20 atoms, 18 k-points, spin-polarised, light settings): 15 to 25 s each on 4 vCPUs (Intel Xeon), summing to 58 s.", "r²SCAN+U relaxation, 7 runs (spin-polarised): from 16 s (20 atoms, 96 k-points, 7 steps) to 4.6 min (80 atoms, 128 k-points, 6 steps) on 16 vCPUs, summing to 12 min.", "r²SCAN+U single point with band energies, 6 runs (20 atoms, 512 k-points, spin-polarised): from 16 s (bands at 4 k-points) to 41 s (bands at 316 k-points) on 16 vCPUs (AMD EPYC), summing to 2.8 min.", "Together these used 7.5 vCPU-hours."]}}